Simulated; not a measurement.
{"formula": "YPt2Ge3", "space_group": "C2/m", "property": "optical response and colour of a metal", "method": {"name": "r²SCAN", "program": "dft", "known_error": "In our tests on 21 metals, its reflectance near 633 nm missed the measured one by 4 percentage points in the median, but by 19 to 28 in copper, TiN and AuAl₂, and in an earlier test by 38 in VN."}, "notes": ["The spectrum is that of independent particles, without local fields or spin–orbit coupling. The free electrons' damping isn't calculated, but taken as 0.1 eV. The transitions between bands are smeared by 0.1 eV, and their lifetimes, which would smooth peaks and dips, are left out.", "A reflectance is a flat surface's at normal incidence, and the colour is that of its mirror reflection in daylight. They and ε are means over polarisations. The film is free-standing and has that mean ε, and the sunlight is AM1.5G. The sphere is far smaller than the wavelength, and a value for a range is a mean over photon energy.", "The lowest plasmon is taken as the first energy at which ε₁ rises through zero with an ε₂ under 2, or under 5 if that zero is sharp. The strongest peak of energy loss can lie far higher. Over 8 eV ε₁ often grazes zero, so the plasmon can be many eV wide, and another zero could have counted. Its energy hasn't been tested against measurement."], "values": {"unscreened_plasma_energy_of_free_electrons_eV": 3.52, "least_unscreened_plasma_energy_over_polarisations_eV": 2.34, "polarisation_of_plasmon_and_onset": "in the direction in which the crystal conducts best", "lowest_plasmon_eV": 17.52, "interband_onset_eV": null, "reflectance_percent": {"450 nm": 54, "550 nm": 54, "633 nm": 56, "650 nm": 56}, "permittivity_at_633_nm": {"ε1": 2.8, "ε2": 24}, "interband_ε2": {"0.5 eV": 56, "0.75 eV": 40, "1 eV": 35, "1.25 eV": 29, "1.5 eV": 28, "2 eV": 24, "3 eV": 16, "5 eV": 8.7}, "colour_CIELAB": {"L*": 79, "a*": 1, "b*": 1, "C*": 1}, "sunlight_absorbed_by_an_opaque_piece_percent": 42, "daylight_through_a_10_nm_film_percent": 19, "width_of_hyperbolic_range_eV": 0.0, "absorption_of_a_small_sphere_in_water_um2_per_um3": {"400 to 700 nm": 13, "700 to 1350 nm": 4.5}, "mean_interband_ε2_from_800_to_2500_nm": 36}, "structure": {"cell": {"a": 15.816, "b": 4.124, "c": 7.443, "beta": 115.43}, "sites": [["Y", "4i", 0.1245, 0, 0.1513], ["Pt", "4i", 0.2113, 0, 0.6936], ["Pt", "4i", 0.4899, 0, 0.1774], ["Ge", "4i", 0.0442, 0, 0.677], ["Ge", "4i", 0.3172, 0, 0.1088], ["Ge", "4i", 0.3393, 0, 0.5405]], "relaxed_in": "r²SCAN", "starting_structure": "a calculated one from the Alexandria database"}, "ground_state": {"method": "r²SCAN", "program": "dft", "energy_above_hull_meV_per_atom": 79, "magnetic_order": "none"}, "notes_on_the_results": {"notes": ["The free electrons' plasma energy is 3.52 eV (4.7 along b, 3.1 along a and 2.3 perpendicular to the ab plane). The plasmon is given for light polarised in the direction in which the crystal conducts best. That polarisation's ε₁ first rises through zero at 1.37 eV, but with an ε₂ of 26 that is too damped to count as a plasmon. The lowest zero that is sharp, or has little loss, is the plasmon at 17.52 eV.", "For light polarised in the direction in which the crystal conducts best, the ε₂ of the transitions between bands is already over 1 at 0.3 eV, the lowest energy that is looked at, so no onset is given. A clear window, in which it stays under 1 just above the plasmon, is looked for only where the plasmon lies under 5 eV.", "At 633 nm, by axis, ε is −2.1 + 22i along b, 2.8 + 25i at 21° from a and 7.7 + 26i at 46° from c. Depending on the polarisation, the reflectance runs from 55 to 57%, a contrast of 2 points.", "The absorption of a small sphere of it in water has no strong, clear peak between 0.5 and 5 eV, but rises to 58 μm² per μm³ by 5 eV. The sphere's plasmon needs ε₁ near −3.5 and a small ε₂.", "From 1.63 eV to 2.77 eV, ε₁ is negative for one polarisation and positive for another, and that is the widest of several such stretches. But to count as hyperbolic it has to be larger in size than ε₂ in both, and no such range is 0.05 eV wide. Within that stretch it comes nearest at 2.52 eV, where ε is −3.2 + 22i at 15° from a and 3.2 + 22i at 11° from c."]}, "run_times": {"this_property": ["r²SCAN single point with independent-particle optics (12 atoms, 288 k-points, 144-point k-mesh for the optics, 185 bands, k·p interpolation between the k-points): 79 s on 16 vCPUs (Intel Xeon)."]}}